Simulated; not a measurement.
{"formula": "Mn2RhIr6", "space_group": "C2/m", "property": "magnetic moments under pressure", "method": {"name": "r²SCAN, from cells of slightly less and more volume with the shape and atoms relaxed, at 0 K", "program": "dft", "known_error": "In our tests of r²SCAN on three strongly magnetic metals, the net moment's fall with pressure was within 12% of the measured one in two of them, but three times too small in YFe₂, and in 29 crystals whose d ln m/d ln V was 1 or more, another meta-GGA found no magnetic order in half, and typically differed by a factor of two in the rest."}, "notes": ["The values leave out spin–orbit coupling.", "The remaining notes are on the crystal's structure and ground state.", "r²SCAN can give a metal moments that are too large, or that the real one lacks, and can choose the wrong order."], "values": {"log_moment_slope_with_log_volume": 1.1, "hydrostatic_bulk_modulus_GPa": 273}, "structure": {"cell": {"a": 11.518, "b": 3.802, "c": 6.067, "beta": 108.76}, "sites": [["Mn", "4i", 0.4446, 0, 0.6712], ["Rh", "2a", 0, 0, 0], ["Ir", "4i", 0.1097, 0, 0.6592], ["Ir", "4i", 0.2229, 0, 0.3295], ["Ir", "4i", 0.3319, 0, 0.003]], "relaxed_in": "r²SCAN", "starting_structure": "a calculated one from the Alexandria database"}, "ground_state": {"method": "r²SCAN", "program": "dft", "energy_above_hull_meV_per_atom": 27, "magnetic_order": "antiferromagnetic"}, "notes_on_the_results": {"notes": ["With 2% less and more volume (steps of 0.02 in ln V), and the shape and atoms relaxed, in the same magnetic order, the pressure changes by +5.75 and −5.19 GPa, which is a bulk modulus of 273 GPa. Each 1% of volume changes a by 0.36%, b by 0.34% and c by 0.32%, and the angles too.", "The integral of the spin density's size, which is 0.99 μB per atom, changes by −2.27% when squeezed and by +2.12% when stretched, so d ln m/d ln V is 1.10."]}, "run_times": {"this_property": ["r²SCAN relaxation in a fixed cell, 7 runs (18 atoms, 432 k-points, spin-polarised): from 30 s to 2.2 min (both of those: 3 steps) on 16 vCPUs, summing to 12 min."]}}